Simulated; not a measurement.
{"title": "HBr breaking its H–Br bond, on bare Nb(110)", "sort": "an etchant's dissociation", "process": "chemical etching, by neutral molecules or atoms in a vacuum, with no ions, light or solvent", "equation": "the surface + HBr(g) → Br (on 4 Nb) + H (on 3 Nb)", "notation": "A star marks an atom that is bound to the rest of the solid, a dot a dangling bond, and (g) one molecule or atom in the gas.", "surface": "bare Nb(110).", "molecules": ["HBr, hydrogen bromide"], "series": [{"series": "A molecule breaks one of its bonds on a bare surface (the surface: bare Nb(110))", "what_changes": "the etchant", "here": "HBr"}, {"series": "A molecule breaks one of its bonds on a bare surface (the etchant: HBr)", "what_changes": "the surface and its site", "here": "bare Nb(110)"}], "method": {"slab": "The slab was cut from the bulk crystal, with 4 atomic layers. The lowest 2 are held at the bulk's places. For this record DFT relaxed all but the 32 held atoms of the slab's 64 (Nb₆₄), in a periodic cell of 11.41 by 11.41 Å at 109° (1.23 nm²) that is 25 Å high.", "dft": "Plane-wave PAW DFT, with a cutoff of 510 eV (around which the plane waves fade out), a 3×3 mesh of k-points centred on Γ, Gaussian smearing of 0.2 eV and a dipole correction. Each gas is one molecule in a box, at the same cutoff. Structures were converged on r²SCAN+rVV10's own forces, to 0.03 eV/Å unless a doubt says otherwise, by our optimiser, in which a learned potential only chooses the next point. Each energy is then a single point with a search for lower electronic states, magnetic ones included. The values in rev-vdW-DF2 and RPBE are such single points on r²SCAN+rVV10's structures, and not those methods' own minima or saddles. RPBE has no dispersion term, so can put a state that dispersion binds, as it does a large adsorbed molecule, far too high.", "search": "Paths were searched with the potential PET-MAD (PET-MAD-S 1.6, learned from r²SCAN without spin), with D3(BJ) added. From 2 choices of reacting atoms it relaxed 80 poses with the bonds half made, tried to climb from 9 of them to saddles, and drove the bonds from 10 other starts, and found 10 paths, repeats included. One of the lowest paths was then tried in DFT. A lower path, or another reaction altogether, may exist. Any barrier between the gas and the path's start wasn't searched for in DFT. Beside those counts, a second search from 33 new starts, with another learned potential, offered DFT no further path. The lowest product was sought from poses of the whole gas, and then by 388 relaxations in another learned potential, with the fragments set down at random sites or as in like cases' products. DFT relaxed 4 of the forms that those searches gave. The times that are listed leave out those searches' runs on the potentials.", "zero_point_terms": "They are harmonic, from the vibrations of 4 atoms at and around the reacting bonds, with all the others held."}, "known_errors": ["This sort of step hasn't been checked against measurements. Where 17 saddles from the same search were set against experiments, mostly for small molecules on silicon and metals, r²SCAN+rVV10's energy from the gas was off by 0.38 eV on average (70% of their mean size), and too low in 16. In a related check of 14 measured bonds of H, O, Cl and I atoms to metals, r²SCAN+rVV10 overbound by a mean 12% (28% in the four with a halogen), where RPBE erred by 5%.", "In a random 44 steps with a whole barrier, a harder search from another seed moved that by a mean 0.04 eV (3%), and lowered no highest saddle by over 0.05 eV, but in two it found only a barrier 0.3 or 0.5 eV (5 or 48%) higher. Of eight with a partial or stray path, it lowered one by 1.05 eV (75% of those barriers' mean). Of 11 with no barrier, it gave a saddle in one. ", "Energies are electronic ones, extrapolated to no smearing, with no zero-point, thermal or entropy terms and no spin–orbit coupling. They hold for this slab and coverage, and the slab's size wasn't varied for this case."], "reacting_bonds": {"mechanism_searched": "One H–Br bond parts. The halves were drawn towards open atoms of the surface, but are free to end anywhere, or to part further.", "site_and_mechanism": "with Br drawn to Nb and H to Nb", "bonds_to_break": ["Br65–H66"], "pairs_that_the_search_drew_together": ["Nb49–Br65", "Nb54–H66"]}, "outcome": "No barrier was found along this path. DFT followed it downhill to the reacted state. It starts 0.20 eV below the reactants apart, with the gas's nearest atom 3.5 Å from one of the surface's.", "values": [{"quantity": "barrier from the path's start to its end", "definition": "No saddle was found, in r²SCAN+rVV10. The other methods didn't test that.", "eV": {"r²SCAN+rVV10": 0.0}}, {"quantity": "reaction energy", "definition": "The energy of the path's end less that of the reactants apart. It's negative where the step releases energy. The product is the minimum in which this path ends, and may not be the lowest.", "eV": {"r²SCAN+rVV10": -4.07, "rev-vdW-DF2": -3.63, "RPBE": -3.01}, "agreement": "The slab's 2 methods with dispersion agree on the sign, and span 0.44 eV, or 11% of r²SCAN+rVV10's value. RPBE, without dispersion, has the same sign as r²SCAN+rVV10.", "zero_point_term_to_add_eV": {"r²SCAN+rVV10": 0.04}}], "notes": ["A separate search over sites and conformers found no product of this equation alone that lies more than 0.05 eV below this path's."], "states": {"about": "All of these are r²SCAN+rVV10's, unless a key names another method. An atom's number is its place in the cell, and a bonded neighbour is any atom within about 1.3 times the sum of the covalent radii, which at a saddle can be a mere contact. Energies count from the surface before the step, with any arriving gas far away. Stiff vibrations are the harmonic ones above 1300 cm⁻¹, of the atoms around the reacting bonds alone. Where a molecule has no bound empty level, its LUMO is a state of its box. A d band's centre is taken from 10 eV below the Fermi level to 5 eV above. The dipole is the whole cell's, and is positive where its positive end is on top.", "in_order": [{"state": "the surface before the step", "is": "a minimum", "bonded_neighbours_Å": {"Nb49": "10 Nb at 2.77 to 3.29", "Nb54": "10 Nb at 2.77 to 3.29"}, "bader_charges_e": {"Nb49": -0.11, "Nb54": -0.11}, "work_function_eV": 4.67, "d_band_centres_from_the_fermi_level_eV": {"Nb49": 0.74, "Nb54": 0.74}, "dipole_e_Å": 0.04}, {"state": "the arriving gas", "is": "a molecule of HBr", "lengths_Å": {"Br65–H66": 1.42}, "stiff_vibrations_per_cm": [2637], "bonded_neighbours_Å": {"Br65": "H66 1.42", "H66": "Br65 1.42"}, "bader_charges_e": {"Br65": -0.13, "H66": 0.13}, "homo_lumo_gap_eV": {"r²SCAN+rVV10": 6.8}}, {"state": "the path's start", "is": "no minimum, but the point from which DFT's free relaxation began, as the potential's search placed it", "energy_eV": -0.2, "lengths_Å": {"Br65–H66": 1.43, "Nb49–Br65": 4.74, "Nb54–H66": 3.46}}, {"state": "the path's end", "is": "a minimum", "energy_eV": -4.07, "lengths_Å": {"Br65–H66": 3.51, "Nb49–Br65": 2.98, "Nb54–H66": 2.06}, "bonded_neighbours_Å": {"Nb49": "H66 2.03, 10 Nb at 2.81 to 3.30, Br65 2.98", "Nb54": "H66 2.06, 10 Nb at 2.75 to 3.30", "Br65": "Nb50 2.66, Nb61 2.67, Nb49 2.98, Nb62 3.20", "H66": "Nb53 2.02, Nb49 2.03, Nb54 2.06"}, "bader_charges_e": {"Nb49": 0.29, "Nb54": 0.12, "Br65": -0.66, "H66": -0.6, "sum over the atoms from the gas": -1.26}, "work_function_eV": 4.53, "dipole_e_Å": 0.12, "other_bonds_since_the_reactants": "Nb49–H66, Nb50–Br65, Nb53–H66, Nb61–Br65 and Nb62–Br65 formed"}]}, "structures": {"about": "Positions in Å of the reacting groups and the atoms that hold them, with the vacuum along +z. The minima and saddles are r²SCAN+rVV10's. The slab is periodic in its plane, so two bonded atoms may be printed a cell apart.", "the path's start": "Nb49 3.81 5.38 12.89; Nb50 2.86 8.07 12.89; Nb53 6.65 5.39 12.89; Nb54 5.72 8.07 12.88; Nb61 0.95 5.38 12.89; Nb62 0.00 8.07 12.89; Br65 4.71 6.79 17.33; H66 5.35 6.71 16.05", "the path's end": "Nb49 3.82 5.38 13.00; Nb50 2.86 8.19 12.93; Nb53 6.70 5.32 12.89; Nb54 5.68 8.06 12.92; Nb61 0.89 5.29 12.94; Nb62 -0.08 8.11 12.94; Br65 1.97 6.69 14.94; H66 5.32 6.33 13.98"}, "run_times": ["search for the step's paths with the learned potential PET-MAD and D3(BJ) (66 atoms): 241 s on 16 vCPUs (AMD EPYC).", "starts for a second search with the learned potential PET-MAD and D3(BJ) (66 atoms): 160 s on 8 vCPUs (AMD EPYC).", "searches for saddles and their ends with a learned potential, and not DFT (66 atoms): 9 s on one shared H100.", "r²SCAN+rVV10 relaxation, with the learned potential PET-MAD choosing the steps, 5 runs (64 to 66 atoms): 93 to 426 s each on 16 vCPUs (AMD EPYC, AMD EPYC 9755).", "r²SCAN+rVV10 single point, with a search for lower electronic states, 7 runs (64 to 66 atoms): 722 to 1,839 s each on 16 vCPUs (AMD EPYC, AMD EPYC 9755).", "r²SCAN+rVV10 relaxation of a molecule in the DFT code, with the learned potential PET-MAD choosing the steps (2 atoms): 11 s on 8 vCPUs (AMD EPYC).", "r²SCAN+rVV10 single point of a molecule in the DFT code, with a search for lower electronic states (2 atoms): 13 s on 8 vCPUs (AMD EPYC).", "r²SCAN+rVV10 search for saddles and their ends in the DFT code, with the learned potential PET-MAD choosing the steps (66 atoms): 1,041 s on 16 vCPUs (Intel Xeon).", "rev-vdW-DF2 single point of a molecule in the DFT code, with a search for lower electronic states (2 atoms): 11 s on 8 vCPUs (AMD EPYC).", "RPBE single point of a molecule in the DFT code, with a search for lower electronic states (2 atoms): 6 s on 8 vCPUs (AMD EPYC).", "rev-vdW-DF2 single point, with a search for lower electronic states, 2 runs (64 to 66 atoms): 268 to 416 s each on 16 vCPUs (AMD EPYC, Intel Xeon).", "RPBE single point, with a search for lower electronic states, 2 runs (64 to 66 atoms): 460 to 598 s each on 16 vCPUs (AMD EPYC, Intel Xeon).", "r²SCAN+rVV10 force constants by finite differences in the DFT code, 2 runs (64 to 66 atoms): 462 to 824 s each on 16 vCPUs (AMD EPYC, Intel Xeon).", "r²SCAN+rVV10 force constants by finite differences in the DFT code (2 atoms): 19 s on 8 vCPUs (AMD EPYC)."]}